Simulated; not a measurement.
{"formula": "Ba5Mg2", "space_group": "Ibam", "property": "magnetic moments under pressure", "method": {"name": "r²SCAN, from cells of slightly less and more volume with the shape and atoms relaxed, at 0 K", "program": "dft", "known_error": "In our tests of r²SCAN on three strongly magnetic metals, the net moment's fall with pressure was within 12% of the measured one in two of them, but three times too small in YFe₂, and in 29 crystals whose d ln m/d ln V was 1 or more, another meta-GGA found no magnetic order in half, and typically differed by a factor of two in the rest."}, "caution": "The crystal's structure or ground state is in some doubt; see the notes after the results.", "values": {"log_moment_slope_with_log_volume": 0.47, "hydrostatic_bulk_modulus_GPa": 11.5}, "structure": {"cell": {"a": 9.531, "b": 18.475, "c": 8.205}, "sites": [["Ba", "4a", 0, 0, 0.25], ["Ba", "8g", 0, 0.2291, 0.25], ["Ba", "8j", 0.1504, 0.4188, 0], ["Mg", "8j", 0.2366, 0.6238, 0]], "relaxed_in": "r²SCAN", "starting_structure": "a calculated one from the Alexandria database"}, "ground_state": {"method": "r²SCAN", "program": "dft", "energy_above_hull_meV_per_atom": 34, "magnetic_order": "ferromagnetic", "kind_of_order_is_decided_in_this_method": false}, "notes_on_the_results": {"notes": ["With 2% less and more volume (steps of 0.02 in ln V), and the shape and atoms relaxed, in the same magnetic order, the pressure changes by +0.24 and −0.22 GPa, which is a bulk modulus of 11.5 GPa. Each 1% of volume changes a by 0.31%, b by 0.38% and c by 0.31%.", "The integral of the spin density's size, which is 0.44 μB per atom, changes by −0.98% when squeezed and by +0.88% when stretched, so d ln m/d ln V is 0.47. The net moment changes by +0.008 and −0.008 μB per formula unit.", "The remaining notes are on the crystal's structure and ground state.", "The magnetic order is undecided, since no other order was obtained on this structure. DFT often gives a metal weak moments that the real one lacks, so this one's may not be real.", "A distortion to a lower symmetry shifts atoms by up to 0.01 Å, which is averaged out in the structure that is given."]}, "run_times": {"this_property": ["r²SCAN relaxation in a fixed cell, 9 runs (14 atoms, 128 k-points, spin-polarised): from 72 s (1 step) to 8.2 min (3 steps) on 16 vCPUs, summing to 32 min."]}}